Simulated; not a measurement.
{"formula": "BaMg5Sb4", "space_group": "P-3m1", "property": "Seebeck coefficient against doping and temperature", "of": {"carriers": "holes"}, "method": {"name": "Boltzmann equation at a constant relaxation time, on HSE06's bands with spin–orbit coupling, as our own script fitted them to its levels and r²SCAN's", "program": "The DFT code and BoltzTraP2 26.3.1", "known_error": "In our tests on 16 doped crystals with gaps under 1 eV in r²SCAN, it missed 66 measured coefficients by 20 μV/K in the median, and nine in ten by under 70. Our checks add no k-points between the lines that a note describes, so a value can occasionally be off by several times what they show, above all where many bands cross near an edge, as in a supercell."}, "notes": ["Each mass is that of one parabolic band with as many holes and the same conductivity or Seebeck coefficient. Those are of the holes alone, and count the undoped crystal's own among them.", "The values without an axis are for grains of all orientations side by side.", "While one sign of carrier conducts, the coefficient depends on how the relaxation time changes with energy, and not on its length. The second set of values has scattering in proportion to the density of states, which in doped crystals missed measurements by more, nearly always falling short, and sometimes had the wrong sign.", "Doping only moves the Fermi level in the static crystal's bands, which is crude at 10²¹ per cm³. Phonon drag and polarons are left out, and whether the crystal can be so doped or so heated isn't calculated.", "The remaining notes are on the crystal's structure and ground state.", "Without spin–orbit coupling, a narrow gap in r²SCAN+rVV10 of a compound of Sb, Te, Hg or Tl can be too wide as well as too narrow.", "With spin–orbit coupling a gap in r²SCAN+rVV10 is usually too narrow, so it needn't be nearer the real one than the gap without."], "caution": "Some of these results are doubtful; see the notes after them.", "structure": {"cell": {"a": 4.663, "c": 15.392}, "sites": [["Ba", "1a", 0, 0, 0], ["Mg", "1b", 0, 0, 0.5], ["Mg", "2d", "1/3", "2/3", 0.2043], ["Mg", "2d", "1/3", "2/3", 0.6674], ["Sb", "2d", "1/3", "2/3", 0.3939], ["Sb", "2d", "1/3", "2/3", 0.8554]], "relaxed_in": "r²SCAN+rVV10", "starting_structure": "a calculated one, made by putting other elements into a structure from the Materials Project or the Crystallography Open Database and relaxing it with the learned potential PET-OMat"}, "values": {"net_doping_per_cm3": [1e+18, 1e+19, 1e+20, 1e+21], "seebeck_coefficient_microvolt_per_K": {"300 K": [355, 175, 74, 18], "600 K": [469, 287, 138, 41], "900 K": [37, 338, 188, 68]}, "seebeck_coefficient_with_scattering_by_density_of_states_microvolt_per_K": {"300 K": [285, 107, 17, -10], "600 K": [385, 196, 55, -7], "900 K": [183, 253, 96, 2]}, "seebeck_coefficient_by_axis_microvolt_per_K": {"a": {"300 K": [368, 193, 97, 28], "600 K": [493, 322, 166, 56], "900 K": [-135, 354, 217, 86]}, "c": {"300 K": [349, 167, 56, -2], "600 K": [454, 265, 113, 11], "900 K": [314, 324, 158, 30]}}, "conductivity_over_relaxation_time_1e18_per_ohm_m_s": {"300 K": [0.09, 0.82, 5.4, 29], "600 K": [0.067, 0.64, 5.1, 29], "900 K": [0.15, 0.54, 4.6, 27]}, "conductivity_over_relaxation_time_by_axis_1e18_per_ohm_m_s": {"a": {"300 K": [0.042, 0.39, 3.6, 29], "600 K": [0.038, 0.37, 3.6, 29], "900 K": [0.14, 0.37, 3.5, 28]}, "c": {"300 K": [0.19, 1.7, 9.1, 30], "600 K": [0.12, 1.2, 8.0, 28], "900 K": [0.18, 0.86, 6.7, 27]}}, "undoped_seebeck_coefficient_microvolt_per_K": {"300 K": -87, "600 K": -167, "900 K": -176}, "undoped_seebeck_coefficient_with_scattering_by_density_of_states_microvolt_per_K": {"300 K": 651, "600 K": 194, "900 K": 33}, "undoped_seebeck_coefficient_by_axis_microvolt_per_K": {"a": {"300 K": -676, "600 K": -427, "900 K": -326}, "c": {"300 K": 733, "600 K": 322, "900 K": 187}}, "undoped_conductivity_over_relaxation_time_1e18_per_ohm_m_s": {"300 K": 6.7e-06, "600 K": 0.01, "900 K": 0.16}, "undoped_conductivity_over_relaxation_time_by_axis_1e18_per_ohm_m_s": {"a": {"300 K": 5.9e-06, "600 K": 0.01, "900 K": 0.17}, "c": {"300 K": 8.4e-06, "600 K": 0.011, "900 K": 0.14}}, "undoped_carriers_of_each_sign_per_cm3": {"300 K": 36000000000000.0, "600 K": 6.5e+16, "900 K": 1.1e+18}, "fermi_level_below_the_valence_band_top_eV": {"300 K": [-0.04, 0.03, 0.16, 0.46], "600 K": [-0.15, -0.03, 0.13, 0.45], "900 K": [-0.26, -0.12, 0.09, 0.43]}, "conductivity_mass_in_electron_masses": {"300 K": [0.31, 0.34, 0.52, 0.96], "600 K": [0.43, 0.44, 0.55, 0.99], "900 K": [0.53, 0.54, 0.62, 1.0]}, "seebeck_mass_in_electron_masses": {"300 K": [0.34, 0.36, 0.55, 0.58], "600 K": [0.44, 0.46, 0.59, 0.69], "900 K": [0.54, 0.55, 0.62, 0.77]}, "highest_power_factor_over_relaxation_time_1e10_W_per_m_K2_s": {"300 K": 3.4, "600 K": 10, "900 K": 18}, "doping_at_that_power_factor_per_cm3": {"300 K": 2e+20, "600 K": 2e+20, "900 K": 2e+20}, "seebeck_coefficient_at_that_power_factor_microvolt_per_K": {"300 K": 60, "600 K": 109, "900 K": 139}, "with_a_coefficient_of_at_least_100_microvolt_per_K": {"highest_power_factor_over_relaxation_time_1e10_W_per_m_K2_s": {"300 K": 2.6}, "doping_at_that_power_factor_per_cm3": {"300 K": 2e+19}, "seebeck_coefficient_at_that_power_factor_microvolt_per_K": {"300 K": 126}}, "gap_of_these_bands_eV": 0.65}, "ground_state": {"method": "r²SCAN+rVV10", "program": "dft", "energy_above_hull_meV_per_atom": 12, "magnetic_order": "none"}, "notes_on_the_results": {"notes": ["The bands are r²SCAN's, corrected by a fit to HSE06's own levels at 37 k-points. Near the edges the fit misses a point that is left out of it by about 5 meV, on average.", "The bands have a gap of 0.65 eV, against a gap of 0.59 eV in r²SCAN with spin–orbit coupling.", "The sums count the calculated bands' states within 1.2 eV of the band edges, with BoltzTraP2's limit on the Fermi function's argument (fd._FD_XMAX) set to 60. For the second set, our script finds the mean squared velocity at each energy in bins of 0.005 meV, on up to eight randomly shifted k-meshes.", "BoltzTraP2 interpolated the bands from 318 k-points that symmetry leaves distinct, and misses further points near the edges by about 1 meV. The crystal's lattice planes lie up to 15.4 Å apart, so each k-point near a band edge was put on a line of 12 across the zone, at right angles to those planes. As a check, the sums were repeated with lines of half as many, and with a Fourier series that is smoother from one line to the next, each time with other random shifts. That changes the given tables of Seebeck coefficients and conductivities by 5% or less, with a coefficient's size taken as at least 86 μV/K and at most 500.", "The undoped crystal's own electrons and holes change the coefficient by 10 μV/K or more up to 10¹⁹ per cm³ at 900 K, and the second set's often at heavier doping and lower temperature too. Those values hang on the gap, and on giving electrons and holes the same relaxation time.", "The undoped values hang on the gap, and the coefficient above all on the assumption that electrons and holes have the same relaxation time. At 300, 600 and 900 K the two sets disagree even in its sign, so the bands alone don't settle it. At 300 and 600 K they hold only for a perfect crystal, since a real one's defects can outnumber so few carriers.", "The highest power factor is sought among the dopings of 10¹⁷ to 10²¹ per cm³ that give the coefficient the carriers' own sign, and leave the Fermi level within 0.5 eV of the gap. At 300 K its coefficient is under 100 μV/K in size, so the carriers' own conduction of heat would leave a poor thermoelectric."]}, "run_times": {"this_property": ["r²SCAN single point, 2 runs (10 atoms): 4 s (36 k-points) and 7 s (192 k-points) on 4 vCPUs (AMD EPYC).", "r²SCAN single point with band energies (10 atoms, 98 k-points, bands at 69 k-points): 10 s on 16 vCPUs (Intel Xeon).", "r²SCAN single point with band energies, 2 runs (10 atoms, 98 k-points): 8 s (bands at 15 k-points) and 10 s (bands at 26 k-points) on 4 vCPUs (AMD EPYC).", "r²SCAN+SOC single point with band energies, 5 runs (10 atoms, 98 k-points): from 12 s (bands at 18 k-points) to 37 s (bands at 78 k-points) on 16 vCPUs, summing to 94 s.", "Gaussian-process model of a hybrid's correction to the bands, 3 runs: 1 to 3 s each on 4 vCPUs (AMD EPYC), summing to 5 s.", "HSE06+SOC single point with band energies, 4 runs (10 atoms, 36 k-points, light settings): from 97 s (bands at 6 k-points) to 4.0 min (bands at 9 k-points) on 32 vCPUs (Intel Xeon), summing to 11 min.", "r²SCAN+SOC single point with band energies, 2 runs (10 atoms, 98 k-points, bands at 77 k-points): 41 to 50 s each on 16 vCPUs (Intel Xeon).", "BoltzTraP2, band interpolation and Boltzmann transport, 3 runs (10 atoms, 10 bands): from 9 s (258 irreducible k-points) to 11 s (318 irreducible k-points) on 4 vCPUs (AMD EPYC), summing to 30 s.", "Together these used 6.8 vCPU-hours."]}}